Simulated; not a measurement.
{"subject": "A step of wet etching: the Si–Si bond of SiH₂(OH)–SiH₂PH₂, attacked in water by H₂O₂, as an oxidant, with 3 further water molecules", "context": "The cluster is a free molecule that stands for one site of phosphorus-doped silicon, with no lattice to hold it. The etchant is met in peroxide baths. Clusters and etchants are crossed systematically, so this needn't be a workable etch, and one step's rate isn't a film's etch rate.", "cluster_smiles": "O[SiH2:1][SiH2:2]P", "etchant_smiles": "[OH:3][OH:4]", "numbered_atoms": "1 is the centre, 2 leaves it, and 3 or an atom like it attacks, and parts from 4. Protons on N, O, S and halogens are free to move, so the names are of the starting forms.", "total_charge": 0, "method": {"search": "A learned potential (OrbMol-v2), with a correction for the solvent that we fitted to DFT, searched at random for the complexes, intermediates and saddles, with protons passing directly or by way of the other molecules. It kept only paths on which the named etchant breaks the named bond, though a water may bind the centre too, and which leave the cluster's other bonds whole. So an attack by another of the molecules, on another bond or on a capping group may be faster. Most of that search ran on a quicker network that we taught to copy the potential, which then refined the lowest. All structures are closed shells, so no path by way of radicals, or of the solid's own electrons and holes, was searched.", "structures_and_vibrations": "B3LYP-D4 in PySCF, in a C-PCM continuum of water with SMD's radii (but at least 2 Å for metals), then converged the lowest candidates, followed each saddle downhill to both its ends by relaxations in short steps, and gave the vibrations, by differences of its forces. Its basis is def2-SVP on H to F, and def2-TZVP on heavier atoms without the main groups' f functions, with diffuse functions on N, chalcogens and halogens. Every structure, vibration and energy here is from DFT or beyond. ", "energies": "Final energies are single points by PySCF, in the def2-TZVPD basis with density fitting, in SMD's continuum of water at 25 °C, with SMD18's radii for Br and I and at least 2 Å for each metal. Elements past Kr have def2's scalar-relativistic core potentials, and there is no other relativity, no spin–orbit coupling and no counterpoise correction. The second continuum is C-PCM, with 1.2 times the van der Waals radii (1.32 Å for H, and at least 2.4 Å for metals) and no surface tensions. The values in a vacuum are on the same structures. There most ions with two or more negative charges don't bind their last electrons, which only the basis holds in. CCSD(T) is a composite estimate of its basis limit in a vacuum, with ωB97M-V's solvation energy added: Hartree–Fock in quadruple zeta, MP2's correlation extrapolated from triple and quadruple zeta (both by PySCF), and Psi4's DLPNO-CCSD(T) less its local MP2 in triple zeta, with its normal cut-offs, but for a tight one on pairs and looser ones on triples. The bases are jun-cc-pV(n+d)Z for H, B to F and Al to Cl, cc-pwCVnZ for the d block, and aug-cc-pwCVnZ less its highest diffuse shell for the heavier p block, with core potentials from Cu on. The d block's outer cores and the heavier p block's d shells are correlated, and other cores are frozen. On 14 small reactions of ours, the local approximation was 0.014 eV (0.6% of their mean size) from canonical CCSD(T) on average, and at most 0.04 eV (3%), and bound every complex a little too weakly.", "charges_and_bond_orders": "Charges, Wiberg's bond orders (both in intrinsic atomic orbitals) and frontier levels are ωB97M-V's in SMD. Atoms are numbered by their lines in that point's own structure, and angles are in degrees.", "free_energies": "A free energy adds to each method's energy the zero-point and thermal terms of a rigid rotor and harmonic oscillator, with Grimme's free-rotor entropy for soft modes, at 1 mol/L. Each state is the lowest arrangement that was found for it, with no symmetry number or entropy of conformers, so values are for one bond. Changes of conformer and of hydrogen bonds, the moves of protons away from an intermediate's centre or within the reactants' and products' complexes, and a metal's uptake of water are all taken to be fast.", "barriers_and_rates": "The barrier is the largest rise in free energy along the path, from the separate reactants, their complex, or any intermediate that is reached before that rise's top. B3LYP-D4, with estimated thermal terms, judges which minima off the path are so reached. But where such a minimum seemed deep enough to raise the barrier, and its way in lay within about 30 kJ/mol of that top, ωB97M-V at 25 °C settles it for all methods. Every method's barrier is along the path that is lowest by ωB97M-V, which needn't be its own lowest. Rates are Eyring's, with no tunnelling or recrossing. The continuum is that of pure water at 25 °C at every temperature, which is a rough stand-in for a hot or concentrated bath, and its own entropy is counted in the energy. Bringing molecules together costs a gas's entropy here, so a barrier from the separate reactants probably grows too fast with temperature, by roughly 15 kJ/mol in 100 K, and these rates give no reliable activation energy."}, "known_errors": "These calculations missed their check against measurements, in every method. On 31 measured rates of molecules in water, ωB97M-V's barriers are 13 kJ/mol (17%) off on average, which is over a hundredfold in rate. It orders 49 of 53 clearly different pairs of molecules' rates rightly, but its differences are about as far off as the measured ones are large. Against 19 etch rates of Si, Ge and their compounds, each taken as one site's barrier, it's 27 kJ/mol (30%) off, and orders only 16 of 21 clear pairs rightly, so it doesn't predict selectivities. Its 22 activation energies are 30 kJ/mol (51%) too low on average. No molecule tested an oxidation, fluoride's attack on Si, or any bond of Si or Ge but Si–O, and nothing tested HfO₂, ZrO₂, a low-k film or any III–V compound but AlN. For Si–Si and Si–H bonds, ωB97M-V's barriers are 4 kJ/mol (5%) off on average against five etch rates of silicon, in baths with no oxidant. In our oxidations by peroxides, ωB97M-V is on average 14 kJ/mol (about 12% of the barrier) above CCSD(T) at 100 highest saddles whose O–O is over 1.7 Å, by up to 49, but on average level with it at 292 shorter ones. So a barrier with a long O–O is probably too high, and its choice between two mechanisms with unlike O–O lengths is unreliable. The products' complex is the lowest oxidised form that was found, which may lie further steps beyond the last saddle. In our own tests, three new searches in place of the one, with an earlier and less thorough way of following them up, moved 102 barriers by 4 kJ/mol (6%) on average, 13 of them by over 10, and by at most 26. Converging and vibrating the structures again in a triple-zeta basis on every atom moved 21 smaller cases' barriers by 1.2 kJ/mol (1.4%) on average, and by at most 4. The forces leave out the grid's response. Adding it, on a finer grid, moved 34 structures' free energies by 0.3 kJ/mol on average (0.4% of a typical barrier), and by at most 3.", "separate_reactants": {"about": "The zero of every level is the cluster alone at 1 mol/L, and the etchant together with its waters at 1 mol/L, each in the continuum.", "cluster": {"centre": "Si2", "centre's_charge": 0.87, "centre's_neighbours": [{"atoms": "Si2–Si3", "group": "SiH₂(P), which leaves", "length_ang": 2.347, "bond_order": 0.95, "charge": 0.33}, {"atoms": "Si2–O1", "group": "OH", "length_ang": 1.67, "bond_order": 0.74, "charge": -0.91, "hydrogen_bonds_accepted": 0, "angle_from_the_leaving_atom": 110}, {"atoms": "Si2–H6", "group": "H", "length_ang": 1.484, "bond_order": 0.93, "charge": -0.15, "angle_from_the_leaving_atom": 114}, {"atoms": "Si2–H7", "group": "H", "length_ang": 1.489, "bond_order": 0.9, "charge": -0.18, "angle_from_the_leaving_atom": 109}], "highest_filled_eV": -9.027, "lowest_empty_eV": 0.792}, "etchant_with_its_waters": {"molecules": "H₂O₂ + 3 H₂O", "highest_filled_eV": -10.452}}, "mechanism": "oxidation in several steps", "lowest_path_found": [{"point": "the reactants' complex", "molecules": "Si₂H₇PO + H₂O₂ + 3 H₂O", "free_energy_at_25_C_kJ_per_mol": {"ωB97M-V": 26.5, "PBE0-D3(BJ)": 21.0, "r²SCAN-D4": 19.2, "LC-ωPBE-D3(BJ)": 26.7, "CCSD(T)": 30.0, "ωB97M-V in C-PCM": 30.2}, "energy_without_thermal_terms_by_ωB97M-V_kJ_per_mol": -34.7, "centre": "Si2", "centre's_charge": 0.85, "centre's_neighbours": [{"atoms": "Si2–Si3", "group": "SiH₂(P), which leaves", "length_ang": 2.351, "bond_order": 0.94, "charge": 0.33}, {"atoms": "Si2–O1", "group": "OH", "length_ang": 1.668, "bond_order": 0.73, "charge": -0.88, "hydrogen_bonds_accepted": 2, "angle_from_the_leaving_atom": 110}, {"atoms": "Si2–H11", "group": "H", "length_ang": 1.488, "bond_order": 0.91, "charge": -0.17, "angle_from_the_leaving_atom": 110}, {"atoms": "Si2–H12", "group": "H", "length_ang": 1.484, "bond_order": 0.93, "charge": -0.15, "angle_from_the_leaving_atom": 113}]}, {"point": "saddle 1", "what": "Between the two ends of its descents, Si2–O5 forms and H17 moves from O5 to O7.", "unstable_mode_per_cm": "404i", "that_mode_mostly_changes": ["O5–H17", "O7–H17"], "free_energy_at_25_C_kJ_per_mol": {"ωB97M-V": 76.2, "PBE0-D3(BJ)": 68.8, "r²SCAN-D4": 58.9, "LC-ωPBE-D3(BJ)": 76.2, "CCSD(T)": 85.5, "ωB97M-V in C-PCM": 76.1}, "energy_without_thermal_terms_by_ωB97M-V_kJ_per_mol": 19.2, "note": "By ωB97M-V, with the thermal terms, it lies under a neighbouring minimum, and so is no barrier from that side.", "centre": "Si2", "centre's_charge": 0.89, "centre's_neighbours": [{"atoms": "Si2–Si3", "group": "SiH₂(P), which leaves", "length_ang": 2.36, "bond_order": 0.92, "charge": 0.31}, {"atoms": "Si2–O1", "group": "OH", "length_ang": 1.715, "bond_order": 0.66, "charge": -0.87, "hydrogen_bonds_accepted": 1, "angle_from_the_leaving_atom": 124}, {"atoms": "Si2–O5", "group": "O(O)", "length_ang": 1.996, "bond_order": 0.32, "charge": -0.48, "hydrogen_bonds_accepted": 1, "angle_from_the_leaving_atom": 86}, {"atoms": "Si2–H11", "group": "H", "length_ang": 1.535, "bond_order": 0.8, "charge": -0.27, "angle_from_the_leaving_atom": 92}, {"atoms": "Si2–H12", "group": "H", "length_ang": 1.489, "bond_order": 0.88, "charge": -0.19, "angle_from_the_leaving_atom": 117}], "other_changing_bonds": [{"atoms": "O5–H17", "length_ang": 1.289, "bond_order": 0.35}, {"atoms": "O7–H17", "length_ang": 1.144, "bond_order": 0.49}]}, {"point": "intermediate 1", "what": "an adduct", "molecules": "Si₂H₈PO₃⁻ + H₃O⁺ + 2 H₂O", "free_energy_at_25_C_kJ_per_mol": {"ωB97M-V": 81.5, "PBE0-D3(BJ)": 73.6, "r²SCAN-D4": 63.1, "LC-ωPBE-D3(BJ)": 83.1, "CCSD(T)": 90.1, "ωB97M-V in C-PCM": 83.6}, "energy_without_thermal_terms_by_ωB97M-V_kJ_per_mol": 18.1, "centre": "Si2", "centre's_charge": 0.92, "centre's_neighbours": [{"atoms": "Si2–Si3", "group": "SiH₂(P), which leaves", "length_ang": 2.368, "bond_order": 0.89, "charge": 0.3}, {"atoms": "Si2–O1", "group": "OH", "length_ang": 1.723, "bond_order": 0.64, "charge": -0.87, "hydrogen_bonds_accepted": 1, "angle_from_the_leaving_atom": 126}, {"atoms": "Si2–O5", "group": "O(O)", "length_ang": 1.898, "bond_order": 0.39, "charge": -0.52, "hydrogen_bonds_accepted": 1, "angle_from_the_leaving_atom": 86}, {"atoms": "Si2–H11", "group": "H", "length_ang": 1.545, "bond_order": 0.78, "charge": -0.28, "angle_from_the_leaving_atom": 89}, {"atoms": "Si2–H12", "group": "H", "length_ang": 1.493, "bond_order": 0.87, "charge": -0.2, "angle_from_the_leaving_atom": 117}]}, {"point": "saddle 2", "what": "Between the two ends of its descents, H20 moves from O7 to O8 and H22 moves from O8 to O1.", "unstable_mode_per_cm": "456i", "that_mode_mostly_changes": ["O8–H22", "O1–H22"], "free_energy_at_25_C_kJ_per_mol": {"ωB97M-V": 86.8, "PBE0-D3(BJ)": 79.5, "r²SCAN-D4": 67.8, "LC-ωPBE-D3(BJ)": 89.1, "CCSD(T)": 95.8, "ωB97M-V in C-PCM": 86.0}, "energy_without_thermal_terms_by_ωB97M-V_kJ_per_mol": 33.4, "centre": "Si2", "centre's_charge": 0.93, "centre's_neighbours": [{"atoms": "Si2–Si3", "group": "SiH₂(P), which leaves", "length_ang": 2.372, "bond_order": 0.88, "charge": 0.3}, {"atoms": "Si2–O1", "group": "OH₂", "length_ang": 1.781, "bond_order": 0.55, "charge": -0.74, "hydrogen_bonds_accepted": 0, "angle_from_the_leaving_atom": 123}, {"atoms": "Si2–O5", "group": "O(O)", "length_ang": 1.813, "bond_order": 0.47, "charge": -0.56, "hydrogen_bonds_accepted": 1, "angle_from_the_leaving_atom": 87}, {"atoms": "Si2–H11", "group": "H", "length_ang": 1.542, "bond_order": 0.77, "charge": -0.28, "angle_from_the_leaving_atom": 90}, {"atoms": "Si2–H12", "group": "H", "length_ang": 1.494, "bond_order": 0.88, "charge": -0.2, "angle_from_the_leaving_atom": 121}], "other_changing_bonds": [{"atoms": "O1–H22", "length_ang": 1.172, "bond_order": 0.45}, {"atoms": "O7–H20", "length_ang": 1.576, "bond_order": 0.17}, {"atoms": "O8–H20", "length_ang": 1.02, "bond_order": 0.67}, {"atoms": "O8–H22", "length_ang": 1.244, "bond_order": 0.38}]}, {"point": "intermediate 2", "what": "an adduct", "molecules": "Si₂H₉PO₃ + 3 H₂O", "free_energy_at_25_C_kJ_per_mol": {"ωB97M-V": 41.4, "PBE0-D3(BJ)": 46.0, "r²SCAN-D4": 42.2, "LC-ωPBE-D3(BJ)": 44.9, "CCSD(T)": 48.5, "ωB97M-V in C-PCM": 38.7}, "energy_without_thermal_terms_by_ωB97M-V_kJ_per_mol": -14.4, "centre": "Si2", "centre's_charge": 0.8, "centre's_neighbours": [{"atoms": "Si2–Si3", "group": "SiH₂(P), which leaves", "length_ang": 2.348, "bond_order": 0.95, "charge": 0.34}, {"atoms": "Si2–O1", "group": "OH₂", "length_ang": 2.311, "bond_order": 0.21, "charge": -0.74, "hydrogen_bonds_accepted": 0, "angle_from_the_leaving_atom": 85}, {"atoms": "Si2–O5", "group": "O(O)", "length_ang": 1.764, "bond_order": 0.56, "charge": -0.54, "hydrogen_bonds_accepted": 1, "angle_from_the_leaving_atom": 102}, {"atoms": "Si2–H11", "group": "H", "length_ang": 1.479, "bond_order": 0.92, "charge": -0.16, "angle_from_the_leaving_atom": 115}, {"atoms": "Si2–H12", "group": "H", "length_ang": 1.478, "bond_order": 0.91, "charge": -0.15, "angle_from_the_leaving_atom": 121}]}, {"point": "saddle 3", "what": "Between the two ends of its descents, Si3–O6 forms, Si2–Si3 breaks, O5–O6 breaks, H22 moves from O1 to O8, H23 moves from O9 to O5 and H24 moves from O8 to O9.", "unstable_mode_per_cm": "374i", "that_mode_mostly_changes": ["O5–O6", "Si3–O6"], "free_energy_at_25_C_kJ_per_mol": {"ωB97M-V": 92.2, "PBE0-D3(BJ)": 79.3, "r²SCAN-D4": 49.5, "LC-ωPBE-D3(BJ)": 111.6, "CCSD(T)": 88.6, "ωB97M-V in C-PCM": 89.0}, "energy_without_thermal_terms_by_ωB97M-V_kJ_per_mol": 38.1, "centre": "Si2", "centre's_charge": 0.98, "centre's_neighbours": [{"atoms": "Si2–Si3", "group": "SiH₂(P), which leaves", "length_ang": 2.443, "bond_order": 0.7, "charge": 0.33}, {"atoms": "Si2–O1", "group": "OH₂", "length_ang": 1.876, "bond_order": 0.42, "charge": -0.71, "hydrogen_bonds_accepted": 0, "angle_from_the_leaving_atom": 170}, {"atoms": "Si2–O6", "group": "O(O)", "length_ang": 1.71, "bond_order": 0.68, "charge": -0.58, "hydrogen_bonds_accepted": 0, "angle_from_the_leaving_atom": 74}, {"atoms": "Si2–H11", "group": "H", "length_ang": 1.488, "bond_order": 0.86, "charge": -0.2, "angle_from_the_leaving_atom": 97}, {"atoms": "Si2–H12", "group": "H", "length_ang": 1.489, "bond_order": 0.86, "charge": -0.21, "angle_from_the_leaving_atom": 96}], "other_changing_bonds": [{"atoms": "O1–H22", "length_ang": 1.025, "bond_order": 0.65}, {"atoms": "Si3–O6", "length_ang": 2.57, "bond_order": 0.13}, {"atoms": "O5–O6", "length_ang": 1.61, "bond_order": 0.81}, {"atoms": "O8–H22", "length_ang": 1.548, "bond_order": 0.18}]}, {"point": "the products' complex", "molecules": "Si₂H₇PO₂ + 4 H₂O", "free_energy_at_25_C_kJ_per_mol": {"ωB97M-V": -519.4, "PBE0-D3(BJ)": -498.6, "r²SCAN-D4": -512.1, "LC-ωPBE-D3(BJ)": -509.4, "CCSD(T)": -523.0, "ωB97M-V in C-PCM": -522.1}, "energy_without_thermal_terms_by_ωB97M-V_kJ_per_mol": -580.6, "centre": "Si2", "centre's_charge": 1.38, "centre's_neighbours": [{"atoms": "Si2–Si3", "group": "SiH₂(O)(P), which leaves", "length_ang": 3.152, "bond_order": 0, "charge": 0.99}, {"atoms": "Si2–O1", "group": "OH", "length_ang": 1.643, "bond_order": 0.77, "charge": -0.91, "hydrogen_bonds_accepted": 1}, {"atoms": "Si2–O5", "group": "O(Si)", "length_ang": 1.641, "bond_order": 0.72, "charge": -1.01, "hydrogen_bonds_accepted": 0}, {"atoms": "Si2–H11", "group": "H", "length_ang": 1.479, "bond_order": 0.88, "charge": -0.2}, {"atoms": "Si2–H12", "group": "H", "length_ang": 1.477, "bond_order": 0.88, "charge": -0.2}]}], "barrier": {"at_25_C_kJ_per_mol": {"ωB97M-V": 92.2, "PBE0-D3(BJ)": 79.5, "r²SCAN-D4": 67.8, "LC-ωPBE-D3(BJ)": 111.6, "CCSD(T)": 95.8, "ωB97M-V in C-PCM": 89.0}, "range_over_the_methods_kJ_per_mol": 43.8, "that_range_as_percent_of_ωB97M-V's_barrier": 48, "by_ωB97M-V_it_runs": "from the separate reactants to saddle 3", "its_parts_by_ωB97M-V_kJ_per_mol": {"energy_in_a_vacuum": 6.3, "the_continuum": 31.8, "zero_point_energy": 1.9, "thermal_enthalpy": -0.7, "minus_T_times_entropy": 52.9}, "the_same_rise_by_the_structures'_B3LYP-D4_kJ_per_mol": 80.3}, "rates": [{"celsius": 25, "barrier_by_ωB97M-V_kJ_per_mol": 92.2, "log10_of_the_rate_per_second_with_1_mol_per_L_of_etchant": {"ωB97M-V": -3.4, "PBE0-D3(BJ)": -1.1, "r²SCAN-D4": 0.9, "LC-ωPBE-D3(BJ)": -6.8, "CCSD(T)": -4.0, "ωB97M-V in C-PCM": -2.8}, "log10_of_the_dilute_rate_constant_from_the_separate_reactants_by_ωB97M-V_L_per_mol_s": -3.4}, {"celsius": 80, "barrier_by_ωB97M-V_kJ_per_mol": 102.4, "log10_of_the_rate_per_second_with_1_mol_per_L_of_etchant": {"ωB97M-V": -2.3, "PBE0-D3(BJ)": -0.5, "r²SCAN-D4": 1.2, "LC-ωPBE-D3(BJ)": -5.1, "CCSD(T)": -2.9, "ωB97M-V in C-PCM": -1.8}}], "another_path": {"mechanism": "oxidation in several steps", "points": ["the reactants' complex", "saddle 1", "intermediate 1", {"point": "saddle 4", "what": "Between the two ends of its descents, Si3–O6 forms, Si2–Si3 breaks, O5–O6 breaks and H17 moves from O9 to O5.", "unstable_mode_per_cm": "397i", "that_mode_mostly_changes": ["O5–O6", "Si3–O6"], "free_energy_at_25_C_kJ_per_mol": {"ωB97M-V": 104.3, "PBE0-D3(BJ)": 88.5, "r²SCAN-D4": 60.0, "LC-ωPBE-D3(BJ)": 120.9, "CCSD(T)": 106.4, "ωB97M-V in C-PCM": 104.7}, "energy_without_thermal_terms_by_ωB97M-V_kJ_per_mol": 43.8, "centre": "Si2", "centre's_charge": 1.03, "centre's_neighbours": [{"atoms": "Si2–Si3", "group": "SiH₂(P), which leaves", "length_ang": 2.444, "bond_order": 0.73, "charge": 0.32}, {"atoms": "Si2–O1", "group": "OH", "length_ang": 1.719, "bond_order": 0.63, "charge": -0.88, "hydrogen_bonds_accepted": 1, "angle_from_the_leaving_atom": 130}, {"atoms": "Si2–O6", "group": "O(O)", "length_ang": 1.765, "bond_order": 0.53, "charge": -0.59, "hydrogen_bonds_accepted": 0, "angle_from_the_leaving_atom": 71}, {"atoms": "Si2–H11", "group": "H", "length_ang": 1.495, "bond_order": 0.87, "charge": -0.22, "angle_from_the_leaving_atom": 117}, {"atoms": "Si2–H12", "group": "H", "length_ang": 1.536, "bond_order": 0.77, "charge": -0.28, "angle_from_the_leaving_atom": 88}], "other_changing_bonds": [{"atoms": "Si3–O6", "length_ang": 2.516, "bond_order": 0.16}, {"atoms": "O5–O6", "length_ang": 1.598, "bond_order": 0.82}, {"atoms": "O5–H17", "length_ang": 1.512, "bond_order": 0.19}, {"atoms": "O9–H17", "length_ang": 1.035, "bond_order": 0.64}]}, "the products' complex"], "barrier_at_25_C_kJ_per_mol": {"ωB97M-V": 104.3, "PBE0-D3(BJ)": 88.5, "r²SCAN-D4": 63.1, "LC-ωPBE-D3(BJ)": 120.9, "CCSD(T)": 106.4, "ωB97M-V in C-PCM": 104.7}}, "net_reaction": {"about": "That bond's reaction with the neutral reagent, between separate molecules in the continuum with no explicit water, each at 1 mol/L but for water, which is pure. The path's own products may differ from these, as by taking up water. Against eight measured equilibria, ωB97M-V's net reactions are 28 kJ/mol (109%) too favourable for the four in which HF replaces a borate's OH, and 6 (47%) off on average for the rest.", "smiles": "OO + O[SiH2][SiH2]P >> O + O[SiH2]O[SiH2]P", "free_energy_at_25_C_kJ_per_mol": {"ωB97M-V": -535.8, "PBE0-D3(BJ)": -507.9, "r²SCAN-D4": -523.2, "LC-ωPBE-D3(BJ)": -524.0, "CCSD(T)": -544.5, "ωB97M-V in C-PCM": -538.6}, "energy_without_thermal_terms_by_ωB97M-V_kJ_per_mol": -554.1}, "starts_in_the_search": 8842, "series": ["SiH₂(OH) bound to a substituted Si, in which what changes is the group that leaves", "SiH₂(OH)–SiH₂PH₂ with each etchant"], "structures_ang": {"the separate cluster": ["O 2.078 0.296 0.487", "Si 1.062 -0.996 0.191", "Si -0.855 -0.260 -0.948", "P -1.782 1.517 0.136", "H 1.685 1.099 0.863", "H 1.890 -1.956 -0.581", "H 0.650 -1.643 1.468", "H -1.884 -1.332 -1.028", "H -0.531 0.183 -2.331", "H -1.768 0.896 1.415", "H -0.546 2.196 0.326"], "the reactants' complex": ["O 0.625 0.460 0.711", "Si 1.690 -0.540 1.516", "Si 1.277 -2.778 0.926", "P 0.996 -3.029 -1.320", "O -2.795 1.875 -1.142", "O -1.542 2.543 -1.389", "O -0.573 2.927 1.084", "O 0.612 0.874 -1.891", "O -2.026 -0.330 0.210", "H 0.715 0.567 -0.285", "H 3.091 -0.182 1.163", "H 1.475 -0.280 2.962", "H 0.038 -3.289 1.573", "H 2.409 -3.648 1.344", "H 2.044 -2.140 -1.686", "H -0.026 -2.046 -1.420", "H -2.519 1.021 -0.699", "H -1.234 2.798 -0.471", "H -1.260 2.884 1.767", "H -0.122 2.052 1.119", "H -0.212 1.417 -1.866", "H 0.365 0.048 -2.335", "H -1.112 -0.093 0.483", "H -1.915 -1.111 -0.355"], "saddle 1": ["O -2.181 -0.296 -0.393", "Si -1.417 -1.266 0.797", "Si 0.519 -0.622 1.983", "P 0.708 1.653 1.881", "O -0.191 -1.728 -0.707", "O -0.913 -2.228 -1.867", "O 1.122 -0.033 -1.846", "O -0.881 1.641 -1.819", "O 3.084 1.152 -0.528", "H -3.018 0.084 -0.086", "H -2.335 -0.785 1.930", "H -1.785 -2.709 0.819", "H 1.836 -1.152 1.530", "H 0.331 -1.062 3.395", "H 1.017 1.886 3.247", "H -0.677 1.941 2.003", "H 0.564 -0.835 -1.250", "H -1.629 -1.564 -1.952", "H 1.890 0.351 -1.325", "H 0.435 0.701 -1.935", "H -1.332 1.763 -2.669", "H -1.430 0.983 -1.322", "H 3.695 0.544 -0.081", "H 2.588 1.581 0.196"], "intermediate 1": ["O -2.131 -0.341 -0.599", "Si -1.433 -1.298 0.652", "Si 0.360 -0.641 2.053", "P 0.515 1.638 1.991", "O -0.110 -1.740 -0.635", "O -0.679 -2.284 -1.869", "O 1.302 0.013 -1.740", "O -0.751 1.520 -2.010", "O 3.005 1.320 -0.281", "H -2.985 0.041 -0.348", "H -2.431 -0.766 1.704", "H -1.858 -2.729 0.705", "H 1.741 -1.126 1.770", "H 0.021 -1.088 3.436", "H 0.691 1.877 3.379", "H -0.878 1.909 1.978", "H 0.794 -0.735 -1.200", "H -1.368 -1.620 -2.077", "H 1.990 0.471 -1.148", "H 0.562 0.696 -1.935", "H -1.107 1.568 -2.910", "H -1.334 0.878 -1.525", "H 2.438 1.681 0.430", "H 3.649 0.756 0.178"], "saddle 2": ["O -2.055 0.202 -0.372", "Si -1.502 -1.078 0.736", "Si 0.406 -0.849 2.126", "P 0.909 1.378 2.188", "O -0.354 -1.611 -0.562", "O -1.035 -2.049 -1.788", "O 1.327 0.008 -1.989", "O -0.962 1.164 -2.299", "O 2.863 1.786 -0.542", "H -2.681 0.838 0.010", "H -2.368 -0.409 1.822", "H -2.271 -2.357 0.677", "H 1.682 -1.527 1.763", "H 0.033 -1.320 3.493", "H 1.367 1.460 3.529", "H -0.405 1.840 2.458", "H 0.895 -0.610 -1.352", "H -0.942 -3.015 -1.728", "H 1.912 0.597 -1.454", "H -0.019 0.774 -2.279", "H -1.376 0.850 -3.120", "H -1.536 0.647 -1.324", "H 3.742 1.458 -0.298", "H 2.369 1.822 0.304"], "intermediate 2": ["O -1.953 1.208 -0.775", "Si -1.041 -0.753 0.039", "Si 0.109 0.649 1.530", "P -1.256 1.501 3.142", "O -0.303 -2.325 0.351", "O -0.412 -2.639 1.764", "O 2.312 0.594 -1.612", "O 0.138 2.201 -2.142", "O 2.328 -1.931 -0.451", "H -2.315 1.861 -0.155", "H -2.453 -1.013 0.394", "H -0.685 -0.810 -1.394", "H 0.706 1.818 0.834", "H 1.207 -0.074 2.225", "H -1.897 0.268 3.440", "H -2.262 1.936 2.235", "H 2.918 0.534 -2.366", "H -1.095 -3.334 1.765", "H 2.290 -0.316 -1.228", "H 0.895 1.586 -1.975", "H -0.005 2.172 -3.100", "H -1.234 1.670 -1.289", "H 1.432 -2.193 -0.137", "H 2.575 -2.611 -1.096"], "saddle 3": ["O -0.494 -0.807 1.169", "Si 0.933 0.054 0.309", "Si 2.492 1.426 -0.978", "P 4.624 0.700 -0.543", "O -1.639 1.194 -0.534", "O -0.030 1.177 -0.550", "O -2.112 1.005 2.259", "O -1.805 -2.613 -0.112", "O -2.470 -0.890 -2.057", "H -1.132 -0.244 1.689", "H 1.350 -1.259 -0.252", "H 1.515 0.380 1.641", "H 2.366 1.345 -2.464", "H 2.523 2.880 -0.639", "H 4.480 0.668 0.872", "H 4.344 -0.685 -0.715", "H -1.895 -0.898 -2.837", "H -1.846 1.285 0.422", "H -3.000 0.767 2.570", "H -1.739 1.582 2.945", "H -1.216 -3.321 -0.416", "H -1.018 -1.532 0.669", "H -2.169 -0.113 -1.519", "H -2.060 -2.102 -0.928"], "the products' complex": ["O -0.968 1.070 -1.369", "Si -1.908 -0.273 -1.467", "Si -0.678 -2.210 0.694", "P 1.117 -2.930 -0.469", "O -1.710 -1.252 -0.165", "O 2.424 0.497 1.061", "O 1.778 1.054 -1.538", "O -1.320 2.640 0.712", "O 0.308 1.434 2.510", "H 2.044 0.338 -2.135", "H -3.342 0.089 -1.495", "H -1.487 -0.974 -2.697", "H -0.197 -1.453 1.873", "H -1.438 -3.399 1.148", "H 0.357 -3.403 -1.574", "H 1.407 -1.664 -1.044", "H -1.113 1.709 -0.604", "H 2.532 -0.461 1.152", "H 2.214 0.644 0.104", "H 0.792 1.036 -1.544", "H -0.718 2.242 1.398", "H -1.004 3.548 0.587", "H -0.160 0.659 2.860", "H 1.071 1.058 1.999"], "saddle 4": ["O -1.115 -2.040 0.268", "Si -0.559 -1.704 -1.324", "Si -0.321 0.444 -2.467", "P -0.979 2.064 -0.999", "O 1.757 -1.652 0.395", "O 0.903 -0.910 -0.734", "O -1.096 -0.244 2.266", "O 1.699 2.419 1.001", "O 1.416 0.132 2.169", "H -2.002 -2.432 0.269", "H 0.072 -2.895 -1.969", "H -1.969 -1.816 -1.924", "H 0.990 0.919 -2.993", "H -1.246 0.434 -3.644", "H -2.162 1.426 -0.545", "H -1.629 2.958 -1.890", "H 1.654 -0.588 1.464", "H 2.630 -1.639 -0.035", "H -1.149 -0.920 1.535", "H -1.403 -0.697 3.066", "H 1.662 3.172 1.614", "H 0.891 2.501 0.445", "H 0.396 0.023 2.298", "H 1.557 1.045 1.734"]}, "run_times": ["search by a learned potential (OrbMol-v2) plus a model of solvation (24 atoms): 533 s on 32 vCPUs (Intel Xeon).", "convergence of saddles, with the descents to their ends, by B3LYP-D4 in C-PCM water, in PySCF, 5 runs (24 atoms): 502 to 1,062 s each on 8 vCPUs (AMD EPYC, Intel Xeon).", "relaxation of the lowest candidates by B3LYP-D4 in C-PCM water, in PySCF, 4 runs (24 atoms): 342 to 754 s each on 8 vCPUs (AMD EPYC, Intel Xeon).", "vibrations by B3LYP-D4 in C-PCM water, in PySCF, 8 runs (24 atoms): 465 to 1,039 s each on 16 vCPUs (AMD EPYC, Intel Xeon).", "def2-TZVPD single points in PySCF, in four functionals in SMD water, and in ωB97M-V also in C-PCM and a vacuum, 15 runs (3 to 24 atoms): 18 to 1,007 s each on 4 vCPUs (AMD EPYC, Intel Xeon).", "search by a learned potential (OrbMol-v2) plus a model of solvation, 3 runs (11 to 13 atoms): 49 to 121 s each on 16 vCPUs (AMD EPYC).", "relaxation of the lowest candidates by B3LYP-D4 in C-PCM water, in PySCF, 5 runs (3 to 13 atoms): 17 to 159 s each on 4 vCPUs (AMD EPYC, Intel Xeon).", "vibrations by B3LYP-D4 in C-PCM water, in PySCF, 5 runs (3 to 13 atoms): 7 to 285 s each on 4 vCPUs (AMD EPYC, Intel Xeon).", "search by a learned potential (OrbMol-v2) plus a model of solvation, 2 runs (3 to 4 atoms): 10 to 60 s each on 4 vCPUs (AMD EPYC)."]}